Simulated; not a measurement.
{"formula": "HfZrO4", "space_group": "Cmmm", "property": "a dopant's or impurity's charge states, levels and formation energy", "of": {"defect": "Ca on Hf's site"}, "series": ["Guests on Hf's site in HfZrO4 (Cmmm)", "Ca on Hf's site in different crystals"], "results": {"r²SCAN": {"method": {"name": "r²SCAN supercell at one k-point, searched from several starting structures in PBEsol, corrected for its size, and set against HSE06's band edges, with the energies of the states that are stable or nearly so from a larger supercell of 144 atoms", "program": "VASP 6.6.1 for the supercells and the alignment of the band edges, and our DFT code for the host's permittivities, gap in HSE06 and competing phases, with our own scripts for the search, the relaxations and the size correction", "known_error": "As it's run here, against 16 measured levels of s and p elements on a site (12 in Si or Ge), this method was 0.09 eV off on average, or 7% of the gap (34% at worst), where guessing mid-gap is 31% off. That passed our mark. It gave no value for 2 more. The tests of the method as it's run here weren't blind: the calculation, and our rules for which values count, were refined after results on those cases had been seen, though nothing was fitted to them. Localised holes have come out as much as 0.8 eV too deep, which for Zn in Ga₂O₃ was 108% of the measured depth. Formation energies were checked only for 8 interstitial 3d metals in Si, and were 0.43 eV (16%) from measured ones on average, and mostly too low.", "formation_energies": "They are VASP's, all lowered by 0.18 eV, which is our DFT code's difference from it on single points at a charge of −2, each with its own elements. That is because VASP's PAW files here are lighter."}, "values": {"host_band_gap_in_HSE06_eV": 5.3, "stable_charges": [0, -1, -2], "further_charges_may_be_stable": true, "transition_levels": [{"charges": "0/-1", "above_valence_band_eV": null, "below_conduction_band_eV": null}, {"charges": "-1/-2", "rests_on": "the carrier's orbital in the distorted cell without it, which avoids self-interaction", "above_valence_band_eV": 0.85, "below_conduction_band_eV": 4.45, "kind": "hole localised at the defect"}], "formation_energy_with_fermi_level_at_valence_band_top_eV": {"0": null, "-1": 4.35, "-2": 5.2}, "formation_energy_with_fermi_level_in_mid_gap_eV": -0.1, "growth_for_these_energies": {"favours_the_defect": "most", "chemical_potentials_from_elements_at_0_K_eV": {"Ca": -5.74, "Hf": -9.21}, "in_equilibrium_with": ["the phases into which the crystal would decompose, in its place", "O₂ gas at 1000 K and 1 bar", "solid CaHfO₃ from the Materials Project", "solid HfO₂ from the Materials Project"]}, "unpaired_electrons": {"-1": 1, "-2": 0}, "capture_of_a_carrier": {"charge_before": -1, "captures": "electron", "zero_phonon_line_eV": 4.45, "relaxation_energy_eV": 1.34, "mean_phonon_energy_meV": 51, "huang_rhys_factor": 26.5, "classical_barrier_to_nonradiative_capture_eV": 1.8, "emission_peak_if_radiative_eV": 3.11, "emission_width_at_300_K_eV": 0.71}}, "bader_charges": {"method": "Bader's partition of r²SCAN's density in our DFT code, on VASP's structures and spins, in units of e. They are usually much smaller than formal charges.", "by_the_cell's_charge": {"−2": {"guest": 1.59, "atom_that_it_replaces": 2.75, "nearest_neighbours": [{"element": "O", "count": 6, "mean_charge": -1.34, "in_the_perfect_crystal": -1.37}]}}}, "second_code": {"method": "Our DFT code repeated the stable states in r²SCAN as single points on VASP's structures and spins, with its own PAW files and its own energies of the elements. It then searched each for a lower electronic state, with the spin free and the atoms held. The structures, the band edges, any change in a larger supercell and any hydrogen-like estimate are taken from the first calculation, so those aren't checked. For a localised carrier only the closed shell at its structure was repeated, since its energy is taken from that.", "levels_above_valence_band": {"(−1/−2)": {"VASP_eV": 0.85, "dft_eV": 0.86, "difference_as_percent_of_the_gap": 0.1}}, "formation_energy_from_the_elements_in_mid_gap": {"VASP_eV": 3.56, "dft_eV": 3.38, "difference_as_percent": -5.1}, "search_by_charge": {"−2": "It found no state more than 0.05 eV lower."}}}, "HSE06": {"method": {"name": "HSE06 supercell at one k-point, with the atoms relaxed from where r²SCAN left them after a search in PBEsol, and corrected for its size, with r²SCAN's changes of energy in a larger supercell of 144 atoms", "program": "Our DFT code, after the semilocal runs in VASP 6.6.1, with our own scripts for the search, the relaxations and the size correction", "known_error": "As it's run here, against 18 measured levels of s and p elements on a site (13 in Si or Ge), this method was 0.08 eV off on average, or 9% of the gap (36% at worst), and mostly too high, where guessing mid-gap is 32% off. That passed our mark. The tests of the method as it's run here weren't blind: the calculation, and our rules for which values count, were refined after results on those cases had been seen, though nothing was fitted to them. It usually binds a localised hole less deeply than the study in r²SCAN does."}, "values": {"host_band_gap_eV": 5.36, "stable_charges": [1, -2], "further_charges_may_be_stable": true, "transition_levels": [{"charges": "+1/-2", "above_valence_band_eV": 0.68, "below_conduction_band_eV": 4.68}]}}, "DD-RSH-CAM": {"method": {"name": "DD-RSH-CAM supercell at one k-point, with the atoms relaxed from where r²SCAN left them after a search in PBEsol, and corrected for its size, with r²SCAN's changes of energy in a larger supercell of 144 atoms", "program": "Our DFT code, after the semilocal runs in VASP 6.6.1, with our own scripts for the search, the relaxations and the size correction", "known_error": "As it's run here, against 16 measured levels of s and p elements on a site (13 in Si or Ge), this method was 0.10 eV off on average, or 10% of the gap (42% at worst), and mostly too high, where guessing mid-gap is 31% off. That passed our mark. It gave no value for 2 more. The tests of the method as it's run here weren't blind: the calculation, and our rules for which values count, were refined after results on those cases had been seen, though nothing was fitted to them. Localised holes have come out over 1 eV too deep, which for Li in MgO is over 150% of the measured depth."}, "values": {"host_band_gap_eV": 6.52, "stable_charges": [1, -1, -2], "transition_levels": [{"charges": "+1/-1", "above_valence_band_eV": 1.36, "below_conduction_band_eV": 5.16}, {"charges": "-1/-2", "above_valence_band_eV": 1.65, "below_conduction_band_eV": 4.87}]}}}, "agreement": "The functionals r²SCAN, HSE06 and DD-RSH-CAM agree that this defect can turn negative (an acceptor level), but not on whether it can also turn positive (a donor level): in r²SCAN it is stable at a charge of 0, −1 and −2; in HSE06 at +1 and −2; in DD-RSH-CAM at +1, −1 and −2. A level counts here however deep it is, and needn't dope the crystal. In r²SCAN a state at a disputed charge isn't counted, so that difference may not be real. Further charges may be stable in r²SCAN and HSE06. The one level that can be compared is (−1/−2): r²SCAN and DD-RSH-CAM put it 16% and 25% of the way up their gaps, and differ by 9% of the gap. Levels that aren't settled in r²SCAN are left out of this comparison, and may differ more. These results aren't independent: the hybrids start from r²SCAN's structures and spins, or from each other's, and try no other charge, and r²SCAN takes HSE06's band edges.", "formation_energy_from_the_elements_in_mid_gap": {"about": "The guest comes from its element at 0 K, and any atom that it replaces returns to its own, so no compound limits their chemical potentials. The Fermi level is in the middle of HSE06's gap, and each method has its own lowest charge there. The elements have r²SCAN's structures and magnetic orders in each method, but for weak moments and moves worth under 0.05 eV, and any change that r²SCAN found in a larger supercell is added in each. Unless it's noted otherwise, the r²SCAN and rev-vdW-DF2 values are VASP's, shifted by our DFT code's difference from it on single points in r²SCAN. The HSE06 value comes from the same code and supercells as its levels, with no dispersion forces. The rev-vdW-DF2 value comes from single points in VASP on r²SCAN's structures and spins, at each charge within 0.5 eV of the lowest in r²SCAN. HSE06's and rev-vdW-DF2's formation energies haven't been checked against measurements. HSE06's value rests on elemental Hf, and a hybrid is poorly suited to a metal with partly filled d bands.", "r²SCAN": {"program": "VASP, shifted towards our DFT code", "charge": -2, "energy_eV": 3.38}, "HSE06": {"program": "our DFT code", "charge": -2, "energy_eV": 3.52, "by_charge_with_fermi_level_at_valence_band_top_eV": {"+1": 6.84, "−2": 8.87}}, "rev-vdW-DF2": {"program": "VASP, shifted towards our DFT code", "charge": -2, "energy_eV": 2.92}, "agreement": {"on_the_sign": "they agree", "spread_eV": 0.6, "spread_as_percent_of_the_mean_size": 18}}, "explaining_quantities": {"about": "These are for the first supercell, and the charges that came out stable, except those whose energy is only an estimate. Each functional relaxes from the last one's structure, and stops once it's predicted to gain under 8 meV more (16 in r²SCAN, after its first step), so distances may be a few hundredths of an Å off its own minimum, or still the last one's. One k-point can split bonds that should be equal, by as much as 6% for a soft centre in a narrow gap, and so a splitting of that size doesn't show a real distortion. A guest's move off its site may be false too. Orbitals are Kohn–Sham ones at the supercell's one k-point, which misses the band edges, and count from that functional's own valence-band top with no correction for the cell's charge, so they aren't transition levels. The nearest atoms needn't all be bonded.", "host_band_edges_on_r²SCAN's_structure_with_the_mean_potentials_aligned": {"r²SCAN": {"valence_band_top_eV": 0.0, "conduction_band_bottom_eV": 4.17}, "HSE06": {"valence_band_top_eV": -0.7, "conduction_band_bottom_eV": 4.59}}, "host_static_permittivity_in_r²SCAN_principal_values": [27.3, 30.3, 32.2], "r²SCAN": {"moments_and_shares": "within VASP's atomic spheres", "nearest_atoms_of_the_replaced_atom_Å": {"O": [2.08, 2.08, 2.09, 2.09, 2.09, 2.09]}, "by_charge": {"-1": {"nearest_atoms_Å": {"O": [2.22, 2.22, 2.26, 2.27, 2.31, 2.35]}, "guest_off_its_site_Å": 0.08, "largest_move_of_a_host_atom_Å": 0.23, "percent_of_the_trapped_carrier_on_the_guest": 0}, "-2": {"nearest_atoms_Å": {"O": [2.23, 2.23, 2.3, 2.3, 2.3, 2.3]}, "guest_off_its_site_Å": 0.01, "largest_move_of_a_host_atom_Å": 0.22, "the_cell's_moment_μB": 0, "highest_filled_orbital": {"eV": -0.14, "percent_on_the_guest": 0}, "lowest_empty_orbital": {"eV": 4.36, "percent_on_the_guest": 0}}}}, "HSE06": {"moments_and_shares": "Hirshfeld's and Voronoi's, in our DFT code", "nearest_atoms_of_the_replaced_atom_Å": {"O": [2.09, 2.09, 2.1, 2.1, 2.1, 2.1]}, "by_charge": {"+1": {"nearest_atoms_Å": {"O": [2.12, 2.16, 2.21, 2.31, 2.37, 2.43]}, "guest_off_its_site_Å": 0.35, "largest_move_of_a_host_atom_Å": 1.38, "the_cell's_moment_μB": 1, "moment_on_the_guest_μB": 0.02, "highest_filled_orbital": {"eV": -0.15, "percent_on_the_guest": 0}, "lowest_empty_orbital": {"eV": 2.08, "percent_on_the_guest": 3}}, "-2": {"nearest_atoms_Å": {"O": [2.22, 2.22, 2.29, 2.29, 2.29, 2.29]}, "guest_off_its_site_Å": 0.0, "largest_move_of_a_host_atom_Å": 0.2, "the_cell's_moment_μB": 0, "highest_filled_orbital": {"eV": -0.14, "percent_on_the_guest": 0}, "lowest_empty_orbital": {"eV": 5.51, "percent_on_the_guest": 0}}}}, "DD-RSH-CAM": {"moments_and_shares": "Hirshfeld's and Voronoi's, in our DFT code", "nearest_atoms_of_the_replaced_atom_Å": {"O": [2.09, 2.09, 2.09, 2.09, 2.1, 2.1]}, "by_charge": {"+1": {"nearest_atoms_Å": {"O": [2.11, 2.15, 2.21, 2.31, 2.37, 2.44]}, "guest_off_its_site_Å": 0.37, "largest_move_of_a_host_atom_Å": 1.4, "the_cell's_moment_μB": 1, "moment_on_the_guest_μB": 0.02, "highest_filled_orbital": {"eV": -0.15, "percent_on_the_guest": 0}, "lowest_empty_orbital": {"eV": 3.75, "percent_on_the_guest": 4}}, "-1": {"nearest_atoms_Å": {"O": [2.23, 2.23, 2.24, 2.26, 2.3, 2.36]}, "guest_off_its_site_Å": 0.1, "largest_move_of_a_host_atom_Å": 0.22, "the_cell's_moment_μB": 1, "moment_on_the_guest_μB": 0.01, "highest_filled_orbital": {"eV": -0.16, "percent_on_the_guest": 0}, "lowest_empty_orbital": {"eV": 3.57, "percent_on_the_guest": 1}}, "-2": {"nearest_atoms_Å": {"O": [2.23, 2.24, 2.29, 2.29, 2.3, 2.3]}, "guest_off_its_site_Å": 0.0, "largest_move_of_a_host_atom_Å": 0.21, "the_cell's_moment_μB": 0, "highest_filled_orbital": {"eV": -0.15, "percent_on_the_guest": 0}, "lowest_empty_orbital": {"eV": 6.66, "percent_on_the_guest": 0}}}}}, "structure": {"host": {"relaxed_in": "r²SCAN", "relaxed_by": "our DFT code", "cell": {"a": 6.855, "b": 6.871, "c": 3.238}, "sites": [["Hf", "2a", 0, 0, 0], ["Zr", "2c", 0.5, 0, 0.5], ["O", "4g", 0.3043, 0, 0], ["O", "4j", 0, 0.1935, 0.5]], "starting_structure": "a calculated one from the Materials Project"}, "defect_in_r²SCAN": {"supercell_vectors_Å": [[6.855, -6.871, 0.0], [-6.855, -6.871, 0.0], [0.0, 0.0, -9.715]], "the_16_nearest_atoms_from_the_guest_by_charge_Å": {"-1": [["O", 2.22, 0.09, 0.01], ["O", -2.22, 0.09, 0.01], ["O", 0.0, -1.35, -1.81], ["O", 0.0, -1.35, 1.83], ["O", 0.0, 1.47, -1.77], ["O", 0.0, 1.48, 1.83], ["Hf", 0.0, 0.08, -3.2], ["Hf", 0.0, -0.04, 3.33], ["O", 1.34, -3.36, 0.0], ["O", -1.35, -3.36, 0.0], ["Zr", 0.0, -3.35, -1.63], ["Zr", 0.0, -3.35, 1.63], ["O", -1.34, 3.49, 0.03], ["O", 1.34, 3.49, 0.03], ["Zr", 3.42, 0.08, -1.61], ["Zr", -3.42, 0.08, -1.61]], "-2": [["O", -2.23, 0.0, 0.0], ["O", 2.23, -0.02, 0.0], ["O", 0.01, 1.41, 1.81], ["O", 0.01, 1.41, -1.81], ["O", 0.0, -1.42, 1.81], ["O", 0.0, -1.42, -1.81], ["Hf", 0.0, 0.0, 3.24], ["Hf", 0.0, -0.01, -3.24], ["O", -1.35, 3.42, 0.0], ["O", 1.35, 3.43, 0.0], ["O", 1.35, -3.43, 0.0], ["O", -1.35, -3.43, 0.0], ["Zr", 0.0, 3.41, 1.63], ["Zr", 0.0, 3.41, -1.63], ["Zr", 0.0, -3.41, 1.63], ["Zr", 3.42, -0.01, 1.61]]}}}, "notes": {"on all the methods": ["Charges from +2 to −2 were calculated, in a supercell of 72 atoms whose images lie 9.7 Å apart. There, at one mean-value k-point, away from Γ, VASP relaxed 52 defect structures with PBEsol, and then, with r²SCAN, the best at each charge that the defect held. A relaxation stops, often at its first step in the second functional, once it is predicted to gain under 4 meV more in the first or 8 meV in the second (16 after its first step), and that gain is counted. One that runs out of steps may have up to 50 meV left. The size correction (after Kumagai and Oba) uses a static permittivity of 27 to 32 by axis. Of the structures in PBEsol, 28 began from random distortions, at charges of +1, 0 and −2, and 24 of these came to no usable end. Where PBEsol left other forms near the best there, the lowest few were relaxed in r²SCAN too. Last, three in PBEsol began from the best structure of a nearby charge. That stage found no clearly lower state that is counted.", "Only the nearest neighbours are listed, so longer bonds may be left out.", "Every value leaves out spin–orbit coupling, which in r²SCAN hardly changes the host's gap.", "The host was relaxed with its symmetry kept. On a coarser k-mesh that both codes took, VASP's gap with the supercell's PAW files differs from our DFT code's in HSE06 by −0.014 eV (−0.3%), and in DD-RSH-CAM by −0.007 eV (−0.1%).", "DD-RSH-CAM's share of exact exchange comes from the electronic permittivity in r²SCAN, and wasn't made self-consistent. Fitted to the screening in the random-phase approximation on r²SCAN's bands, its inverse range is 1.44 Å⁻¹.", "The search can still miss a lower structure. In 91 settled defects of a random sample, twelve further random starting structures at each charge that they held lowered the least energy at some Fermi level by over 0.1 eV in 11, in r²SCAN's first supercell. The median of those falls was 0.4 eV (17% of the gap), and the largest 1.9 eV. Counting unstable charges too, 27 of 424 states fell by over 0.1 eV. This record's values include no such further random structures.", "To scale any error here, 0.1 eV is 1.9% of this crystal's gap in HSE06. The tests and other runs of ours that the methods' notes cite mostly used earlier builds of the programs."], "on r²SCAN": ["Aligned by the mean electrostatic potential, HSE06's valence-band top lies 0.70 eV below r²SCAN's, and its conduction-band bottom 0.42 eV above r²SCAN's, whose gap is 4.17 eV with the supercell's settings. Unless it is said below, a deep level stays put while those edges move, so its depth changes by that edge's shift.", "With r²SCAN, VASP also relaxed the states that are stable or nearly so in a larger supercell, of 144 atoms whose images lie 13.7 Å apart, and corrected them likewise. That changed their energies by −0.09 eV at 0, −0.05 eV at −1 with the hole trapped and +0.06 eV at −2. The results include those changes, while the structures are the first cell's. Any other charge takes the change of the nearest one that was repeated without a trapped carrier. Counting from the valence-band top, the first cell alone gave (0/−1) not settled; (−1/−2) at 0.75 eV. A still larger cell might move (−1/−2) by up to as much again, either way.", "The level (0/−1) isn't given: a further hole may well be held like the one before it, but this method can't show how deeply. At the level (−1/−2) the hole is localised on a single O (one with 1 Ca, 1 Hf and 1 Zr neighbours). Its energy is taken from the orbital that it empties, in the distorted cell with that orbital filled, since r²SCAN would spread it out, and moves with the valence-band top from r²SCAN to HSE06. It isn't known whether the defect can turn positive.", "At a charge of −2, it has 6 O at 2.23 to 2.30 Å, where Hf had 6 O at 2.09 Å. At a charge of −1 the defect has the localised hole. 77% of its orbital is on one O. The O's bond to Zr, of 2.00 Å, lengthens by 0.20 Å, its bond to Hf, of 2.01 Å, lengthens by 0.13 Å, and its bond to Ca, of 2.30 Å, lengthens by 0.05 Å.", "At a charge of 0 it or the atoms near it can rearrange, but the best such structure that was found misses being stable by 0.07 eV where it comes nearest: it has 6 O at 2.16 to 2.35 Å, where Hf had 6 O at 2.09 Å, and lies 0.3 Å off the site, and one O atom has moved 1.1 Å off its site, and two O have formed a bond of 1.48 Å.", "These energies put the crystal 53 meV per atom above its competing phases of other formulas, so it is taken as level with them, which narrows the chemical potentials' range or fixes them.", "At a charge of −1 the defect can capture an electron from the conduction-band bottom, which frees 4.45 eV. The atoms then move, by 3.3 amu^½ Å in mass-weighted distance, and give 1.34 eV to phonons, so the emission peaks at 3.11 eV. That relaxation includes its change of −0.02 eV from the first supercell to the larger one in r²SCAN, since that cell changed the two charges' energies unequally. Of the first supercell's 1.36 eV, 0.42 eV is the correction for the cell's size, mostly for the ions' polarisation beyond it. The motion and its forces are only those within the cell. By the forces that set off that motion, the phonons' mean energy is 51 meV, and so the Huang–Rhys factor is 26. That makes the band 0.61 eV wide at half its height in the cold, and 0.71 eV at 300 K. The two states' parabolas cross 1.8 eV up, which is the classical barrier to capture without light. Any error in HSE06's gap passes into these energies. Stiff modes rule the phonons' mean energy, so the Huang–Rhys factor is a lower bound. The electron is taken from its band's edge, though by this method it first traps itself in this crystal, by 0.37 eV, which would lower the zero-phonon line by as much. In our tests of an earlier version of this method in GaN, emission peaks were 0.15 to 0.9 eV too low, or 4 to 26% of its gap.", "These further numbers aren't settled. A state at a charge of +1 isn't counted, since this method can't put a further, loosely held hole on the same footing as the trapped first one. If it is counted, then by r²SCAN's own states, at +2, +1, 0 and −2, without the trapped one, (+1/0) lies 0.13 eV above the valence-band top, and (0/−2) lies 0.41 eV above the valence-band top. A carrier in a wide orbital is counted from its band edge there, and moves with it from r²SCAN to HSE06. The energy of so spread a hole depends on the cell. At its one k-point, the perfect crystal's highest filled level lies 0.14 eV below the valence-band top.", "By this method a hole also traps itself in the perfect crystal, by 0.34 eV, so no more than the rest of its depth binds it to the defect.", "These numbers aren't settled, and are only for information. With the Fermi level at the valence-band top, the formation energy came out at 4.32 eV or less at a charge of 0. A bound isn't a run's energy, but that of the next charge with a weakly bound carrier added.", "O₂ is taken as no richer than at 1000 K and 1 bar, and all else is at 0 K. With the Fermi level less than 2.70 eV below the conduction-band bottom its energy is below zero, so it would form until it had pushed the Fermi level back. No growth is in equilibrium with so unstable a crystal. ", "HSE06 often makes so wide a gap too narrow, by a few tenths of an eV or, in the widest, by over 2 eV, so levels may lie further from one edge or both than is given, and one just inside the true gap may be missed. The edges' error also passes into the formation energies of charged states, and of those with a shallow or localised carrier.", "The chemical potentials rest on energies at 0 K in r²SCAN, by our DFT code, of the elements, the host and any competing phases, each relaxed within its symmetry and searched for lower magnetic states in small cells. Those phases were picked from lists of known and predicted crystals by earlier calculations and learned potentials' estimates, so one may have been missed. Unmeasured cells that seem to be only the host with a little of the guest weren't counted.", "The potentials depend on a compound of which our lists have no measured structure. If it isn't really so stable, the defect would usually cost less."], "on HSE06": ["Our DFT code then relaxed the perfect cell and five of the defect's structures in HSE06, on the same lattice. The perfect cell's atoms moved by up to 0.01 Å, which gained 0.09 eV, and the defect's structures were given the same moves beforehand. The valence-band top and the gap of 5.36 eV are HSE06's by our DFT code for the crystal's own cell, whose atoms were relaxed likewise, but on a k-mesh and with its symmetry kept. That widened the gap by 0.06 eV.", "At each structure's end our DFT code searched for a lower electronic state, with the net spin free. The atoms were held in that search, so it can miss a state that is lower only once they have moved. For the states that count it found none more than 0.03 eV lower.", "With r²SCAN, VASP also relaxed the states that are stable or nearly so in a larger supercell, of 144 atoms whose images lie 13.7 Å apart, and corrected them likewise. That changed their energies by −0.09 eV at 0, −0.05 eV at −1 and +0.06 eV at −2. HSE06 wasn't run in that cell, and its energies at those charges are given the same changes. A still larger cell might move a level by up to as much again, either way. Any other charge takes the change of the nearest one that was repeated without a trapped carrier. Where its own hole is spread and not trapped, that state takes the change of the one without it.", "As the Fermi level rises through the gap, the defect's charge goes from +1 to −2. (+1/−2) lies 0.68 eV above the valence-band top and 4.68 eV below the conduction-band bottom. It takes more than one electron at once (negative U), and there the charge 0 lies 0.18 eV higher and −1 lies 0.04 eV higher.", "Counting from the valence-band top, the study from r²SCAN's energies, in HSE06's gap of 5.30 eV on r²SCAN's structure, has (0/−1) not settled; (−1/−2) at 0.85 eV. That study's energy at a charge of −1 isn't plain r²SCAN's, whose self-interaction tends to spread a carrier. The trapped hole's energy is taken from its orbital, as calculated in the same structure without that carrier.", "At a charge of −2, it has 6 O at 2.22 to 2.29 Å, where Hf had 6 O at 2.10 Å. At a charge of +1, with one unpaired electron and 80% of the atoms' spin on two O, it has 6 O at 2.12 to 2.43 Å, where Hf had 6 O at 2.10 Å, and lies 0.4 Å off the site, and one O atom has moved 1.4 Å off its site, and two O have formed a bond of 1.32 Å.", "The defect's own relaxation in HSE06 gained 0.77 eV at +2, 0.19 eV at +1, 0.05 eV at 0, 0.01 eV at −1 and 0.01 eV at −2. With self-interaction taken out, the study in r²SCAN traps a hole 0.85 eV from the valence-band top, at a charge of −1. Methods can differ by half an eV or more on such a carrier, even on one structure.", "The following capture's numbers are only for information, and aren't settled, since one of its two states isn't counted as stable. At a charge of +1 the defect can capture an electron from the conduction-band bottom, which frees 4.50 eV. The atoms then move, by 3.2 amu^½ Å in mass-weighted distance, and give 1.58 eV to phonons, so the emission peaks at 2.92 eV. Of that relaxation, 0.36 eV is the correction for the cell's size, mostly for the ions' polarisation beyond it. The motion and its forces are only those within the cell. By the forces that set off that motion, the phonons' mean energy is 89 meV, and so the Huang–Rhys factor is 18. That makes the band 0.88 eV wide at half its height in the cold, and 0.91 eV at 300 K. The two states' parabolas cross 1.3 eV up, which is the classical barrier to capture without light. Any error in HSE06's gap passes into these energies. This capture is at the level (+1/0), 0.86 eV above the valence-band top and 4.50 eV below the conduction-band bottom. That isn't among the levels above, since the state at a charge of 0 misses being stable by 0.18 eV where it comes nearest. In that state, it has 6 O at 2.14 to 2.34 Å, where Hf had 6 O at 2.10 Å, and lies 0.3 Å off the site, and one O atom has moved 1.1 Å off its site, and two O have formed a bond of 1.46 Å.", "HSE06 often makes so wide a gap too narrow, by a few tenths of an eV or, in the widest, by over 2 eV, so levels may lie further from one edge or both than is given, and one just inside the true gap may be missed.", "The search can miss holes that are trapped on separate anions, and the hybrid was given a further start for them only where its notes say so, on one choice of atoms. So a state with several holes may lie lower than any here, by some tenths of an eV or more, which would move or add levels on the valence band's side."], "on DD-RSH-CAM": ["Our DFT code then relaxed the perfect cell and five of the defect's structures in DD-RSH-CAM, on the same lattice. The perfect cell's atoms moved by up to 0.02 Å, which gained 0.13 eV, and the defect's structures were given the same moves beforehand. The valence-band top and the gap of 6.52 eV are DD-RSH-CAM's by our DFT code for the crystal's own cell, whose atoms were relaxed likewise, but on a k-mesh and with its symmetry kept. That widened the gap by 0.09 eV. DD-RSH-CAM's share of exact exchange falls from 100% at short range to 22% at long range, which is the inverse of the crystal's electronic permittivity, and is half way between at 0.3 Å. Where a band edge is made of d levels whose shell isn't full, DD-RSH-CAM's gap can be far too wide: by 1 to 3 eV in the monoxides from MnO to NiO (Liu et al., 2020, J. Phys.: Condens. Matter 32, 015502). In our tests it is 0.7 eV too wide in TiO₂, whose shell is empty, and in LiCoO₂, whose cobalt has no moment, it is 6.5 eV where HSE06 gives 4.2.", "At each structure's end our DFT code searched for a lower electronic state, with the net spin free. The atoms were held in that search, so it can miss a state that is lower only once they have moved. For the states that count it found none more than 0.03 eV lower.", "With r²SCAN, VASP also relaxed the states that are stable or nearly so in a larger supercell, of 144 atoms whose images lie 13.7 Å apart, and corrected them likewise. That changed their energies by −0.09 eV at 0, −0.05 eV at −1 and +0.06 eV at −2. DD-RSH-CAM wasn't run in that cell, and its energies at those charges are given the same changes. A still larger cell might move a level by up to as much again, either way. Any other charge takes the change of the nearest one that was repeated without a trapped carrier. Where its own hole is spread and not trapped, that state takes the change of the one without it.", "As the Fermi level rises through the gap, the defect's charge goes from +1 to −1, then −2. (+1/−1) lies 1.36 eV above the valence-band top and 5.16 eV below the conduction-band bottom. It takes more than one electron at once (negative U), and there the charge 0 lies 0.32 eV higher. (−1/−2) lies 1.65 eV above the valence-band top and 4.87 eV below the conduction-band bottom.", "Counting from the valence-band top, the study from r²SCAN's energies, in HSE06's gap of 5.3 eV, has (0/−1) not settled; (−1/−2) at 0.85 eV. That puts (−1/−2) 4.45 eV below HSE06's conduction-band bottom. That study's energy at a charge of −1 isn't plain r²SCAN's, whose self-interaction tends to spread a carrier. The trapped hole's energy is taken from its orbital, as calculated in the same structure without that carrier.", "At a charge of −2, it has 6 O at 2.23 to 2.30 Å, where Hf had 6 O at 2.10 Å. At a charge of −1, with one unpaired electron and 87% of the atoms' spin on one O, it has 6 O at 2.23 to 2.36 Å, where Hf had 6 O at 2.10 Å. At a charge of +1, with one unpaired electron and 87% of the atoms' spin on two O, it has 6 O at 2.11 to 2.44 Å, where Hf had 6 O at 2.10 Å, and lies 0.4 Å off the site, and one O atom has moved 1.4 Å off its site, and two O have formed a bond of 1.29 Å.", "The defect's own relaxation in DD-RSH-CAM gained 1.60 eV at +2, 0.34 eV at +1, 0.09 eV at 0, 0.03 eV at −1 and 0.01 eV at −2. With self-interaction taken out, the study in r²SCAN traps a hole 0.85 eV from the valence-band top, at a charge of −1. Methods can differ by half an eV or more on such a carrier, even on one structure.", "The following capture's numbers are only for information, and aren't settled, since one of its two states isn't counted as stable. At a charge of +1 the defect can capture an electron from the conduction-band bottom, which frees 4.84 eV. The atoms then move, by 3.1 amu^½ Å in mass-weighted distance, and give 1.78 eV to phonons, so the emission peaks at 3.06 eV. Of that relaxation, 0.38 eV is the correction for the cell's size, mostly for the ions' polarisation beyond it. The motion and its forces are only those within the cell. By the forces that set off that motion, the phonons' mean energy is 96 meV, and so the Huang–Rhys factor is 19. That makes the band 0.97 eV wide at half its height in the cold, and 1.00 eV at 300 K. The two states' parabolas cross 1.3 eV up, which is the classical barrier to capture without light. Any error in DD-RSH-CAM's gap passes into these energies. This capture is at the level (+1/0), 1.68 eV above the valence-band top and 4.84 eV below the conduction-band bottom. That isn't among the levels above, since the state at a charge of 0 misses being stable by 0.32 eV where it comes nearest. In that state, it has 6 O at 2.15 to 2.34 Å, where Hf had 6 O at 2.10 Å, and lies 0.3 Å off the site, and one O atom has moved 1.2 Å off its site, and two O have formed a bond of 1.44 Å.", "The search can miss holes that are trapped on separate anions, and the hybrid was given a further start for them only where its notes say so, on one choice of atoms. So a state with several holes may lie lower than any here, by some tenths of an eV or more, which would move or add levels on the valence band's side."]}, "run_times": ["HSE06 single point, with a search for lower states, in our DFT code, 2 runs (72 atoms): 245 to 493 s each on 8 vCPUs (AMD EPYC, Intel Xeon).", "HSE06 relaxation, with a search for lower states, in our DFT code, 6 runs (72 atoms): 308 to 6,622 s each on 8 vCPUs (AMD EPYC, Intel Xeon).", "HSE06 band edges of the host in our DFT code (6 atoms): 9 s on 16 vCPUs (AMD EPYC).", "HSE06 relaxation of the host's own cell in our DFT code (6 atoms): 38 s on 8 vCPUs (Intel Xeon).", "HSE06 band edges of the host in our DFT code (6 atoms): 15 s on 8 vCPUs (AMD EPYC).", "DD-RSH-CAM single point, with a search for lower states, in our DFT code, 2 runs (72 atoms): 461 to 762 s each on 8 vCPUs (AMD EPYC).", "DD-RSH-CAM relaxation, with a search for lower states, in our DFT code, 6 runs (72 atoms): 475 to 7,387 s each on 8 vCPUs (AMD EPYC, Intel Xeon).", "DD-RSH-CAM band edges of the host in our DFT code (6 atoms): 15 s on 16 vCPUs (AMD EPYC).", "DD-RSH-CAM relaxation of the host's own cell in our DFT code (6 atoms): 37 s on 8 vCPUs (AMD EPYC).", "DD-RSH-CAM band edges of the host in our DFT code (6 atoms): 45 s on 8 vCPUs (Intel Xeon).", "HSE06 single point of a reference in our DFT code, 2 runs (1 to 2 atoms): 13 to 61 s each on 8 vCPUs (AMD EPYC).", "r²SCAN single point, with a search for lower states, in our DFT code, 3 runs (72 atoms): 51 to 76 s each on 8 vCPUs (AMD EPYC).", "r²SCAN single point of a reference in our DFT code, 2 runs (1 to 2 atoms): 3 to 7 s each on 8 vCPUs (AMD EPYC)."]}